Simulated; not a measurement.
{"series": "Ions by the loss of OMe from Si(OMe)X, in the gas", "what_changes": "the ligand X", "about": "These values are gathered from the members' own records, and the series may have further members that aren't given here. A pair of members is compared in the methods that have both. The methods disagree on it if two put it in opposite orders, each by more than any stated margin, and it's otherwise too close to tell if one is within that margin. Signs are counted likewise. A percentage is null where the mean size is within the margin. Agreement between methods doesn't show that they're right.", "quantities": [{"quantity": "the threshold at 0 K of dissociative attachment, with the electron on what is lost, in eV", "methods_and_checks": ["A threshold is the least energy that an electron has to bring for the parts at rest, with no barrier or resonance calculated, and a negative one means that the step gives out energy. Single points in PySCF, in a triple-zeta basis with diffuse functions (quadruple zeta for CCSD(T)), on ωB97X-D3(BJ) structures, with a shared spin–orbit shift and, unless the value is vertical, zero-point energy. A member may never have been made. Each ion has the lowest form that any start reached. Other isomers weren't searched for, and may lie lower. Thresholds of attachment aren't checked against measurements."], "members": [{"member": "e⁻ + SiH(OMe) → SiH + OCH3⁻ (X = H)", "ωB97M-V": 3.2, "PBE0-D3(BJ)": 3.04, "r²SCAN-D4": 3.01, "B2GP-PLYP-D3(BJ)": 3.13, "CCSD(T)": 3.14}, {"member": "e⁻ + SiMe(OMe) → SiMe + OCH3⁻ (X = Me)", "ωB97M-V": 3.28, "PBE0-D3(BJ)": 3.1, "r²SCAN-D4": 3.07, "B2GP-PLYP-D3(BJ)": 3.22, "CCSD(T)": 3.22}, {"member": "e⁻ + SiEt(OMe) → SiEt + OCH3⁻ (X = Et)", "ωB97M-V": 3.25, "PBE0-D3(BJ)": 3.07, "r²SCAN-D4": 3.05, "B2GP-PLYP-D3(BJ)": 3.18, "CCSD(T)": 3.19}, {"member": "e⁻ + Si(nPr)(OMe) → Si(nPr) + OCH3⁻ (X = nPr, propyl)", "ωB97M-V": 3.24, "PBE0-D3(BJ)": 3.05, "r²SCAN-D4": 3.04, "B2GP-PLYP-D3(BJ)": 3.17, "CCSD(T)": 3.19}, {"member": "e⁻ + SiPh(OMe) → SiPh + OCH3⁻ (X = Ph)", "ωB97M-V": 3.24, "PBE0-D3(BJ)": 3.05, "r²SCAN-D4": 3.03, "B2GP-PLYP-D3(BJ)": 3.16, "CCSD(T)": 3.19}, {"member": "e⁻ + SiF(OMe) → SiF + OCH3⁻ (X = F)", "ωB97M-V": 3.53, "PBE0-D3(BJ)": 3.36, "r²SCAN-D4": 3.35, "B2GP-PLYP-D3(BJ)": 3.47, "CCSD(T)": 3.48}, {"member": "e⁻ + SiCl(OMe) → SiCl + OCH3⁻ (X = Cl)", "ωB97M-V": 3.36, "PBE0-D3(BJ)": 3.18, "r²SCAN-D4": 3.16, "B2GP-PLYP-D3(BJ)": 3.3, "CCSD(T)": 3.3}, {"member": "e⁻ + SiBr(OMe) → SiBr + OCH3⁻ (X = Br)", "ωB97M-V": 3.32, "PBE0-D3(BJ)": 3.14, "r²SCAN-D4": 3.11, "B2GP-PLYP-D3(BJ)": 3.25, "CCSD(T)": 3.24}, {"member": "e⁻ + SiI(OMe) → SiI + OCH3⁻ (X = I)", "ωB97M-V": 3.24, "PBE0-D3(BJ)": 3.05, "r²SCAN-D4": 3.02, "B2GP-PLYP-D3(BJ)": 3.16, "CCSD(T)": 3.13}, {"member": "e⁻ + Si(NH2)(OMe) → Si(NH2) + OCH3⁻ (X = NH2, amido)", "ωB97M-V": 3.16, "PBE0-D3(BJ)": 2.98, "r²SCAN-D4": 2.94, "B2GP-PLYP-D3(BJ)": 3.1, "CCSD(T)": 3.1}, {"member": "e⁻ + Si(NMe2)(OMe) → Si(NMe2) + OCH3⁻ (X = NMe2, dimethylamido)", "ωB97M-V": 3.14, "PBE0-D3(BJ)": 2.95, "r²SCAN-D4": 2.91, "B2GP-PLYP-D3(BJ)": 3.06, "CCSD(T)": 3.07}, {"member": "e⁻ + Si(OMe)2 → Si(OMe) + OCH3⁻ (X = OMe, methoxo)", "ωB97M-V": 3.34, "PBE0-D3(BJ)": 3.16, "r²SCAN-D4": 3.14, "B2GP-PLYP-D3(BJ)": 3.27, "CCSD(T)": 3.29}, {"member": "e⁻ + Si(OMe)(OEt) → Si(OEt) + OCH3⁻ (X = OEt, ethoxo)", "ωB97M-V": 3.32, "PBE0-D3(BJ)": 3.13, "r²SCAN-D4": 3.12, "B2GP-PLYP-D3(BJ)": 3.24, "CCSD(T)": 3.27}], "agreement": {"margin": 0.05, "all methods": {"on_each_member's_sign": {"agree": 13, "disagree": 0}, "on_each_pair's_order": {"agree": 49, "disagree": 0, "too_close_to_tell": 29}}, "PBE0-D3(BJ) against ωB97M-V": {"on_each_member's_sign": {"agree": 13, "disagree": 0}, "on_each_pair's_order": {"agree": 54, "disagree": 0, "too_close_to_tell": 24}, "mean_difference": -0.182, "mean_absolute_difference_as_percent_of_the_mean_size": 5.5, "mean_absolute_difference_in_changes_between_members_as_percent_of_their_mean_size": 8.5}, "r²SCAN-D4 against ωB97M-V": {"on_each_member's_sign": {"agree": 13, "disagree": 0}, "on_each_pair's_order": {"agree": 54, "disagree": 0, "too_close_to_tell": 24}, "mean_difference": -0.205, "mean_absolute_difference_as_percent_of_the_mean_size": 6.3, "mean_absolute_difference_in_changes_between_members_as_percent_of_their_mean_size": 13.6}, "B2GP-PLYP-D3(BJ) against ωB97M-V": {"on_each_member's_sign": {"agree": 13, "disagree": 0}, "on_each_pair's_order": {"agree": 53, "disagree": 0, "too_close_to_tell": 25}, "mean_difference": -0.07, "mean_absolute_difference_as_percent_of_the_mean_size": 2.1, "mean_absolute_difference_in_changes_between_members_as_percent_of_their_mean_size": 8.3}, "CCSD(T) against ωB97M-V": {"on_each_member's_sign": {"agree": 13, "disagree": 0}, "on_each_pair's_order": {"agree": 50, "disagree": 0, "too_close_to_tell": 28}, "mean_difference": -0.0623, "mean_absolute_difference_as_percent_of_the_mean_size": 1.9, "mean_absolute_difference_in_changes_between_members_as_percent_of_their_mean_size": 14.7}}}, {"quantity": "the threshold at 0 K of dissociative ionisation, in eV", "methods_and_checks": ["A threshold is the least energy that an electron has to bring for the parts at rest, with no barrier or resonance calculated, and a negative one means that the step gives out energy. Single points in PySCF, in a triple-zeta basis with diffuse functions (quadruple zeta for CCSD(T)), on ωB97X-D3(BJ) structures, with a shared spin–orbit shift and, unless the value is vertical, zero-point energy. A member may never have been made. Each ion has the lowest form that any start reached. Other isomers weren't searched for, and may lie lower. The check that follows covers only the members that are marked as within it. On 16 measured thresholds of dissociative ionisation (of halomethanes, three hydrides and three carbonyls), ωB97M-V is off by a mean of 0.25 eV (2.1%), which passes the limit of 3% that was set beforehand, as do its trends."], "members": [{"member": "e⁻ + SiH(OMe) → SiH⁺ + OCH3 + 2 e⁻ (X = H)", "ωB97M-V": 12.39, "PBE0-D3(BJ)": 12.49, "r²SCAN-D4": 12.6, "B2GP-PLYP-D3(BJ)": 12.5, "CCSD(T)": 12.6}, {"member": "e⁻ + SiMe(OMe) → SiMe⁺ + OCH3 + 2 e⁻ (X = Me)", "ωB97M-V": 11.53, "PBE0-D3(BJ)": 11.57, "r²SCAN-D4": 11.63, "B2GP-PLYP-D3(BJ)": 11.67, "CCSD(T)": 11.77}, {"member": "e⁻ + SiEt(OMe) → SiEt⁺ + OCH3 + 2 e⁻ (X = Et)", "ωB97M-V": 11.29, "PBE0-D3(BJ)": 11.25, "r²SCAN-D4": 11.3, "B2GP-PLYP-D3(BJ)": 11.45, "CCSD(T)": 11.56}, {"member": "e⁻ + Si(nPr)(OMe) → Si(nPr)⁺ + OCH3 + 2 e⁻ (X = nPr, propyl)", "ωB97M-V": 11.14, "PBE0-D3(BJ)": 11.08, "r²SCAN-D4": 11.14, "B2GP-PLYP-D3(BJ)": 11.33, "CCSD(T)": 11.44}, {"member": "e⁻ + SiPh(OMe) → SiPh⁺ + OCH3 + 2 e⁻ (X = Ph)", "ωB97M-V": 11.07, "PBE0-D3(BJ)": 11.04, "r²SCAN-D4": 11.07, "B2GP-PLYP-D3(BJ)": 11.19, "CCSD(T)": 11.34}, {"member": "e⁻ + SiF(OMe) → SiF⁺ + OCH3 + 2 e⁻ (X = F)", "ωB97M-V": 12.16, "PBE0-D3(BJ)": 12.25, "r²SCAN-D4": 12.3, "B2GP-PLYP-D3(BJ)": 12.3, "CCSD(T)": 12.38}, {"member": "e⁻ + SiCl(OMe) → SiCl⁺ + OCH3 + 2 e⁻ (X = Cl)", "ωB97M-V": 11.95, "PBE0-D3(BJ)": 12.0, "r²SCAN-D4": 12.03, "B2GP-PLYP-D3(BJ)": 12.08, "CCSD(T)": 12.14}, {"member": "e⁻ + SiBr(OMe) → SiBr⁺ + OCH3 + 2 e⁻ (X = Br)", "ωB97M-V": 11.88, "PBE0-D3(BJ)": 11.9, "r²SCAN-D4": 11.92, "B2GP-PLYP-D3(BJ)": 11.98, "CCSD(T)": 12.05}, {"member": "e⁻ + SiI(OMe) → SiI⁺ + OCH3 + 2 e⁻ (X = I)", "ωB97M-V": 11.79, "PBE0-D3(BJ)": 11.76, "r²SCAN-D4": 11.76, "B2GP-PLYP-D3(BJ)": 11.82, "CCSD(T)": 11.86}, {"member": "e⁻ + Si(NH2)(OMe) → Si(NH2)⁺ + OCH3 + 2 e⁻ (X = NH2, amido)", "ωB97M-V": 11.25, "PBE0-D3(BJ)": 11.32, "r²SCAN-D4": 11.36, "B2GP-PLYP-D3(BJ)": 11.39, "CCSD(T)": 11.47}, {"member": "e⁻ + Si(NMe2)(OMe) → Si(NMe2)⁺ + OCH3 + 2 e⁻ (X = NMe2, dimethylamido)", "ωB97M-V": 10.84, "PBE0-D3(BJ)": 10.86, "r²SCAN-D4": 10.88, "B2GP-PLYP-D3(BJ)": 10.91, "CCSD(T)": 11.02}, {"member": "e⁻ + Si(OMe)2 → Si(OMe)⁺ + OCH3 + 2 e⁻ (X = OMe, methoxo)", "ωB97M-V": 10.83, "PBE0-D3(BJ)": 10.89, "r²SCAN-D4": 10.9, "B2GP-PLYP-D3(BJ)": 10.92, "CCSD(T)": 11.04}, {"member": "e⁻ + Si(OMe)(OEt) → Si(OEt)⁺ + OCH3 + 2 e⁻ (X = OEt, ethoxo)", "ωB97M-V": 10.7, "PBE0-D3(BJ)": 10.74, "r²SCAN-D4": 10.75, "B2GP-PLYP-D3(BJ)": 10.78, "CCSD(T)": 10.9}], "agreement": {"margin": 0.05, "all methods": {"on_each_member's_sign": {"agree": 13, "disagree": 0}, "on_each_pair's_order": {"agree": 74, "disagree": 1, "too_close_to_tell": 3}}, "PBE0-D3(BJ) against ωB97M-V": {"on_each_member's_sign": {"agree": 13, "disagree": 0}, "on_each_pair's_order": {"agree": 75, "disagree": 0, "too_close_to_tell": 3}, "mean_difference": 0.0254, "mean_absolute_difference_as_percent_of_the_mean_size": 0.4, "mean_absolute_difference_in_changes_between_members_as_percent_of_their_mean_size": 9.4}, "r²SCAN-D4 against ωB97M-V": {"on_each_member's_sign": {"agree": 13, "disagree": 0}, "on_each_pair's_order": {"agree": 76, "disagree": 0, "too_close_to_tell": 2}, "mean_difference": 0.0631, "mean_absolute_difference_as_percent_of_the_mean_size": 0.6, "mean_absolute_difference_in_changes_between_members_as_percent_of_their_mean_size": 11.7}, "B2GP-PLYP-D3(BJ) against ωB97M-V": {"on_each_member's_sign": {"agree": 13, "disagree": 0}, "on_each_pair's_order": {"agree": 76, "disagree": 0, "too_close_to_tell": 2}, "mean_difference": 0.115, "mean_absolute_difference_as_percent_of_the_mean_size": 1.0, "mean_absolute_difference_in_changes_between_members_as_percent_of_their_mean_size": 7.5}, "CCSD(T) against ωB97M-V": {"on_each_member's_sign": {"agree": 13, "disagree": 0}, "on_each_pair's_order": {"agree": 75, "disagree": 0, "too_close_to_tell": 3}, "mean_difference": 0.212, "mean_absolute_difference_as_percent_of_the_mean_size": 1.8, "mean_absolute_difference_in_changes_between_members_as_percent_of_their_mean_size": 9.7}}}, {"quantity": "the threshold at 0 K of dissociative attachment, with the electron on what remains, in eV", "methods_and_checks": ["A threshold is the least energy that an electron has to bring for the parts at rest, with no barrier or resonance calculated, and a negative one means that the step gives out energy. Single points in PySCF, in a triple-zeta basis with diffuse functions (quadruple zeta for CCSD(T)), on ωB97X-D3(BJ) structures, with a shared spin–orbit shift and, unless the value is vertical, zero-point energy. A member may never have been made. Each ion has the lowest form that any start reached. Other isomers weren't searched for, and may lie lower. Thresholds of attachment aren't checked against measurements."], "members": [{"member": "e⁻ + SiH(OMe) → SiH⁻ + OCH3 (X = H)", "ωB97M-V": 3.53, "PBE0-D3(BJ)": 3.07, "r²SCAN-D4": 2.94, "B2GP-PLYP-D3(BJ)": 3.49, "CCSD(T)": 3.43}, {"member": "e⁻ + SiMe(OMe) → SiMe⁻ + OCH3 (X = Me)", "ωB97M-V": 4.04, "PBE0-D3(BJ)": 3.57, "r²SCAN-D4": 3.46, "B2GP-PLYP-D3(BJ)": 3.96, "CCSD(T)": 3.92}, {"member": "e⁻ + SiEt(OMe) → SiEt⁻ + OCH3 (X = Et)", "ωB97M-V": 3.95, "PBE0-D3(BJ)": 3.48, "r²SCAN-D4": 3.37, "B2GP-PLYP-D3(BJ)": 3.87, "CCSD(T)": 3.84}, {"member": "e⁻ + Si(nPr)(OMe) → Si(nPr)⁻ + OCH3 (X = nPr, propyl)", "ωB97M-V": 3.95, "PBE0-D3(BJ)": 3.47, "r²SCAN-D4": 3.36, "B2GP-PLYP-D3(BJ)": 3.86, "CCSD(T)": 3.83}, {"member": "e⁻ + SiPh(OMe) → SiPh⁻ + OCH3 (X = Ph)", "ωB97M-V": 3.59, "PBE0-D3(BJ)": 3.1, "r²SCAN-D4": 2.97, "B2GP-PLYP-D3(BJ)": 3.55, "CCSD(T)": 3.5}, {"member": "e⁻ + SiF(OMe) → SiF⁻ + OCH3 (X = F)", "ωB97M-V": 4.25, "PBE0-D3(BJ)": 3.78, "r²SCAN-D4": 3.71, "B2GP-PLYP-D3(BJ)": 4.2, "CCSD(T)": 4.19}, {"member": "e⁻ + SiCl(OMe) → SiCl⁻ + OCH3 (X = Cl)", "ωB97M-V": 3.71, "PBE0-D3(BJ)": 3.26, "r²SCAN-D4": 3.18, "B2GP-PLYP-D3(BJ)": 3.64, "CCSD(T)": 3.61}, {"member": "e⁻ + SiBr(OMe) → SiBr⁻ + OCH3 (X = Br)", "ωB97M-V": 3.54, "PBE0-D3(BJ)": 3.1, "r²SCAN-D4": 3.02, "B2GP-PLYP-D3(BJ)": 3.46, "CCSD(T)": 3.43}, {"member": "e⁻ + SiI(OMe) → SiI⁻ + OCH3 (X = I)", "ωB97M-V": 3.29, "PBE0-D3(BJ)": 2.86, "r²SCAN-D4": 2.78, "B2GP-PLYP-D3(BJ)": 3.22, "CCSD(T)": 3.16}, {"member": "e⁻ + Si(NH2)(OMe) → Si(NH2)⁻ + OCH3 (X = NH2, amido)", "note": "The singlet of Si(NH2)⁻ lies too close to its triplet to be sure of its spin.", "ωB97M-V": 4.7, "PBE0-D3(BJ)": 4.25, "r²SCAN-D4": 4.16, "B2GP-PLYP-D3(BJ)": 4.65, "CCSD(T)": 4.62}, {"member": "e⁻ + Si(NMe2)(OMe) → Si(NMe2)⁻ + OCH3 (X = NMe2, dimethylamido)", "note": "The singlet of Si(NMe2)⁻ lies too close to its triplet to be sure of its spin.", "ωB97M-V": 4.55, "PBE0-D3(BJ)": 4.09, "r²SCAN-D4": 4.0, "B2GP-PLYP-D3(BJ)": 4.49, "CCSD(T)": 4.48}, {"member": "e⁻ + Si(OMe)2 → Si(OMe)⁻ + OCH3 (X = OMe, methoxo)", "ωB97M-V": 4.44, "PBE0-D3(BJ)": 3.97, "r²SCAN-D4": 3.89, "B2GP-PLYP-D3(BJ)": 4.39, "CCSD(T)": 4.37}, {"member": "e⁻ + Si(OMe)(OEt) → Si(OEt)⁻ + OCH3 (X = OEt, ethoxo)", "ωB97M-V": 4.44, "PBE0-D3(BJ)": 3.96, "r²SCAN-D4": 3.89, "B2GP-PLYP-D3(BJ)": 4.38, "CCSD(T)": 4.37}], "agreement": {"margin": 0.05, "all methods": {"on_each_member's_sign": {"agree": 13, "disagree": 0}, "on_each_pair's_order": {"agree": 73, "disagree": 0, "too_close_to_tell": 5}}, "PBE0-D3(BJ) against ωB97M-V": {"on_each_member's_sign": {"agree": 13, "disagree": 0}, "on_each_pair's_order": {"agree": 73, "disagree": 0, "too_close_to_tell": 5}, "mean_difference": -0.463, "mean_absolute_difference_as_percent_of_the_mean_size": 11.6, "mean_absolute_difference_in_changes_between_members_as_percent_of_their_mean_size": 3.7}, "r²SCAN-D4 against ωB97M-V": {"on_each_member's_sign": {"agree": 13, "disagree": 0}, "on_each_pair's_order": {"agree": 73, "disagree": 0, "too_close_to_tell": 5}, "mean_difference": -0.558, "mean_absolute_difference_as_percent_of_the_mean_size": 13.9, "mean_absolute_difference_in_changes_between_members_as_percent_of_their_mean_size": 6.9}, "B2GP-PLYP-D3(BJ) against ωB97M-V": {"on_each_member's_sign": {"agree": 13, "disagree": 0}, "on_each_pair's_order": {"agree": 74, "disagree": 0, "too_close_to_tell": 4}, "mean_difference": -0.0631, "mean_absolute_difference_as_percent_of_the_mean_size": 1.6, "mean_absolute_difference_in_changes_between_members_as_percent_of_their_mean_size": 3.6}, "CCSD(T) against ωB97M-V": {"on_each_member's_sign": {"agree": 13, "disagree": 0}, "on_each_pair's_order": {"agree": 74, "disagree": 0, "too_close_to_tell": 4}, "mean_difference": -0.0946, "mean_absolute_difference_as_percent_of_the_mean_size": 2.4, "mean_absolute_difference_in_changes_between_members_as_percent_of_their_mean_size": 5.1}}}]}